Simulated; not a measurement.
{"formula": "Na6TlCl8", "space_group": "Fm-3m", "property": "effective masses", "method": {"name": "r²SCAN+rVV10 without spin–orbit coupling or phonons, as the bare bands' conductivity masses, averaged over each edge's carriers at 300 K", "program": "The DFT code and BoltzTraP2 26.3.1", "known_error": "We have no test on magnets, whose masses depend strongly on the functional."}, "notes": ["The distance to the next band is the least at one k-point, among the states within 0.1 eV of the edge.", "The masses are averaged over magnetic domains.", "The moments are held in their order, which a real crystal may have lost at 300 K. Another order, even of nearly the same energy, can halve or double a heavy mass.", "The remaining notes are on the crystal's structure and ground state.", "r²SCAN+rVV10 can choose the wrong magnetic order, or give one to a crystal that really has none."], "caution": "Some of these results are doubtful; see the notes after them.", "values": {"electron_mass_mₑ": 1.4, "electron_density_of_states_mass_mₑ": 1.2, "effective_density_of_conduction_states_at_300_K_per_cm3": 3.5e+19, "distance_to_the_next_conduction_band_of_its_spin_eV": 4.05, "hole_mass_mₑ": 2.8, "hole_density_of_states_mass_mₑ": 3.6, "effective_density_of_valence_states_at_300_K_per_cm3": 1.7e+20, "distance_to_the_next_valence_band_of_its_spin_eV": 2.07}, "structure": {"cell": {"a": 11.194}, "sites": [["Na", "24d", 0, 0.25, 0.25], ["Tl", "4a", 0, 0, 0], ["Cl", "8c", 0.25, 0.25, 0.25], ["Cl", "24e", 0.2515, 0, 0]], "relaxed_in": "r²SCAN+rVV10", "starting_structure": "a calculated one from the Alexandria database"}, "ground_state": {"method": "r²SCAN+rVV10", "program": "dft", "energy_above_hull_meV_per_atom": 45, "magnetic_order": "antiferromagnetic"}, "notes_on_the_results": {"notes": ["The gap of these bands, 0.13 eV, is well under HSE06's, 0.70, so their edges may be other states than the real ones, or have other shapes.", "The magnetic cell is twice as large as the crystal's primitive cell. That folds the bands, so the next band can be the same one, brought from another wavevector.", "The remaining notes are on the crystal's structure and ground state.", "In r²SCAN+rVV10, a gap as narrow as this crystal's is often half the real one, or less.", "By the formula's charges, its Tl has a partly filled s shell, so in the real crystal those ions may split into two valences, and have no moments. In our tests the lowest forms of BaBiO₃, SrBiO₃ and BiO₂ had two Bi sites and no moments."]}, "run_times": {"this_property": ["r²SCAN+rVV10 single point with band energies, 6 runs (30 atoms, 216 k-points, spin-polarised): from 54 s (bands at 16 k-points) to 3.0 min (bands at 320 k-points) on 16 vCPUs, summing to 9.5 min.", "BoltzTraP2, band interpolation and Boltzmann transport (30 atoms, 4 bands, 222 irreducible k-points): 3 s on 4 vCPUs (AMD EPYC).", "Together these used 2.5 vCPU-hours."]}}